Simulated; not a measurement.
{"fragment": "Mo((CH3)3CN)2Cl2", "formula": "MoC8H18N2Cl2", "covered_by": "(CH3)3CN*, 4 in the cell, or 2.3 a nm²", "face": "Mo(110)", "about": "Part of a network of reactions for the thermal atomic layer deposition of Mo on itself. The slab was cut from the crystal at rev-vdW-DF2's lattice (a = 3.149 Å), and is 6.7 Å thick, with its lowest 50% of atoms held. In rev-vdW-DF2's tests of this slab with Cl, CO and an adatom, a finer k-mesh than the energies' moved an energy of adsorption by up to 0.03 eV (1.5%), a wider cell (where the site was the same) by 0.02 eV (0.8%), and more held layers by 0.02 eV (0.9%), where the percentages are of those energies' mean size. ", "method": "Plane-wave PAW DFT in our DFT code. rev-vdW-DF2 made the structures and vibrations, from starts that learned potentials proposed, and r²SCAN+rVV10, optB88-vdW and RPBE are single points on those structures. optB88-vdW is close kin to rev-vdW-DF2, so their agreement shows little. RPBE has no dispersion, so it binds large fragments too weakly, to the slab and to each other. A star marks what is adsorbed. Energies are electronic, with no zero-point energy unless they say so. PET-MAD ran with D3 dispersion. The slab is Mo100, with its lowest 50 atoms held, in a cell of 1.75 nm² by 25 Å, with a dipole correction. Its k-mesh is 2×2 shifted for structures and 3×3 for energies, which are extrapolated from a Gaussian smearing of 0.2 eV. Each energy had a search for lower electronic states. rev-vdW-DF2's also tested for a magnet, and the other methods have spin only where it found one. In a bond or a structure the slab's atoms are marked (s) and the layer's (l), and z is from the slab's highest atom under the layer alone. Atoms count as bonded within 1.22 times the sum of their covalent radii plus 0.1 Å, and hollows of different stacking aren't told apart. Wavenumbers are with the slab held still, so by the reduced mass the stretch of a bond to one of its atoms is too low, by up to about half where that atom is much the lighter. The layer is held still too, so the stretch of a heavy atom's bond to one of its light atoms can be several times too low. The layer's copies are spectators, and whatever the equation names is added to them. Every structure has that same count, which stay whole on the slab but are arranged anew, and its energy is taken against the layer alone, as its own search arranged it, which needn't be the lowest way. What is added can squeeze the spectators into the rest of a small cell, which can cost more than on a wide face at this coverage. Only a metal atom that is added, bare or in a complex, may bond to spectators, and not if one of its ligands is their like. Any other bond to one counts as another species, and so as another step. Whether such a layer would form, or last at a process's temperature, isn't tested here.", "the_layer_alone_in_rev-vdW-DF2": {"copies_by_their_bonds": {"N to 3 Mo": 4}}, "known_errors": ["Against 9 binding energies of H, O and small molecules on Ru, Rh and Ir, derived from measurements, the mean absolute error was 0.33 eV (29% of the mean size) in rev-vdW-DF2, 0.49 (43%) in r²SCAN+rVV10, 0.33 (29%) in optB88-vdW and 0.29 (25%) in RPBE. In rev-vdW-DF2, all of them were too strong. RPBE's error is mostly that of NH₃ and two alkanes, which it binds too weakly or not at all. In rev-vdW-DF2, 7 differences between them of over 0.2 eV (0.61 on average) were 25% off, and 100% had the right sign. So rev-vdW-DF2 missed our pass mark (0.2 eV and 25%, with differences under 50% off and 85% right in sign). Trends between faces are barely tested. No measured case had a halogen, a precursor or a large ligand, or was on Mo or a compound.", "In all 26 whole reactions that were checked against tabulated enthalpies (of metal halides, carbonyls and RuO₄), all four methods put the way from the gaseous precursor to the film too far uphill, by a mean 1.6 to 1.9 eV a molecule (47% to 57% of the mean size). Their spread doesn't show this error, and how it's shared among the steps is unknown.", "That check is of clean faces. Among spectators only two values were checked, water's binding among O on Ru and CO's barrier to burning among O on Rh (with 0.44 of a layer, against the measured 0.5), and the mean absolute error was 0.18 eV (20% of the mean size) in rev-vdW-DF2, 0.33 (37%) in r²SCAN+rVV10, 0.18 (21%) in optB88-vdW and 0.27 (30%) in RPBE. These are too few for a pass.", "A lower arrangement may exist. A fragment that is no step's reactant has seldom had such a start.", "Of 161 random states and tops on covered faces, a search twice as long from another seed found one lower by over 0.1 eV for 29 (18%), by 1.12 eV at most, and only a higher one for 25. It found one for 1 of the 2 that had none.", "In 14 random cases with no spin in the narrower cells, VASP's r²SCAN+rVV10 gave the saddles' heights over their two ends within 0.008 eV of this program's on average (1.0% of their mean size), and 0.04 eV at worst."], "search": "The learned potential PET-MAD relaxed 56 starts, and then 32 changes to the lowest. The starts brought the free molecule down onto the layer or into a hole in it, or took its poses from the clean face, so a lower form may lie behind a barrier. One more had DFT's state on the clean face, held while the spectators settled. Some were set aside, as it broke up (9 starts). Another learned potential relaxed the lowest again. DFT relaxed 5 of the proposed structures.", "reaction": "Mo((CH3)3CN)2Cl2(g) → Mo((CH3)3CN)2Cl2*", "its_energy_eV": {"covered": {"rev-vdW-DF2": -3.44, "r²SCAN+rVV10": -4.14, "optB88-vdW": -3.56, "RPBE": 1.66, "range": "5.80 eV, 181% of their mean size (0.70 eV without RPBE)", "signs": "differ, but only by RPBE's"}, "clean": {"rev-vdW-DF2": -5.53, "r²SCAN+rVV10": -6.12, "optB88-vdW": -5.54, "RPBE": -2.32}}, "rise_from_the_clean_face_eV": {"rev-vdW-DF2": 2.09, "r²SCAN+rVV10": 1.98, "optB88-vdW": 1.98, "RPBE": 3.98, "range": "2.00 eV, 80% of their mean size (0.11 eV without RPBE)", "signs": "agree"}, "entrance": "PET-MAD pressed the molecule through the layer onto the slab and lifted it off in several ways, and DFT relaxed only the highest point of the lowest one or two, with the height of its centre held and springs that keep its bonds from stretching far, which can raise it. A point whose layer then moved by over 0.8 Å is passed over, so the easiest way in may be lower. It lay 4.5 Å from the slab, and at -0.54 eV against the free molecule in rev-vdW-DF2. So no clear barrier over the gas was seen, but the potential may hide one further in. The layer moved by up to 0.3 Å in that relaxation, so a point further in may lie higher.", "in_rev-vdW-DF2": {"bonded": "Mo to 3 Mo; N to 1 Mo (×2); Cl to 1 Mo; Cl to 3 Mo", "bonded_on_the_clean_face": "Mo to 3 Mo; N to 1 Mo (×2); Cl to 3 Mo (×2)", "bonds_to_the_slab_Å": {"Mo1–Mo(s)": [2.48, 2.68, 2.85], "N15–Mo(s)": [2.01], "N29–Mo(s)": [2.01], "Cl30–Mo(s)": [2.59], "Cl31–Mo(s)": [2.54, 2.66, 2.88]}, "own_bonds_Å": {"C2–C6": 1.51, "C6–C7": 1.54, "C6–C11": 1.53, "Mo1–N15": 1.94, "C6–N15": 1.47, "C16–C20": 1.54, "C20–C21": 1.53, "C20–C25": 1.53, "Mo1–N29": 1.94, "C20–N29": 1.47, "Mo1–Cl30": 2.57, "Mo1–Cl31": 2.73}, "bader_charge_e": -1.84, "bader_charges_e": {"Mo1": 1.09, "C2": 0.01, "C6": 0.36, "C7": 0.02, "C11": 0.02, "N15": -1.14, "C16": 0.0, "C20": 0.36, "C21": -0.0, "C25": 0.02, "N29": -1.13, "Cl30": -0.65, "Cl31": -0.63}, "work_function_eV": {"the_layer_alone": 3.71, "with_it": 3.26}, "wavenumbers_cm-1": "70 76 88 96 102 119 121 147 150 161 175 182 188 190 196 208 214 235 244 264 273 295 301 308 317 351 369 382 409 416 420 489 492 503 517 600 635 781 786 879 893 901 907 921 936 959 964 986 999 1006 1023 1148 1158 1187 1190 1195 1225 1292 1326 1331 1337 1355 1360 1391 1399 1409 1416 1424 1425 1428 1436 1438 1444 1449 1455 2732 2861 2874 2918 2934 2936 2950 2964 2976 2978 2994 2998 3004 3018 3031 3050 3073 3074", "to_the_nearest_spectators_Å": ["H3–H(l) 1.91", "Cl30–H(l) 2.49", "Cl31–H(l) 2.56"], "structure_Å": "Mo1 0.00 0.00 2.05; C2 0.05 -4.12 3.24; H3 -0.94 -4.26 2.79; H4 0.79 -4.49 2.51; H5 0.13 -4.72 4.17; C6 0.25 -2.64 3.49; C7 -0.80 -2.14 4.50; H8 -0.69 -2.66 5.47; H9 -0.69 -1.06 4.68; H10 -1.82 -2.31 4.13; C11 1.65 -2.37 4.07; H12 1.72 -1.34 4.43; H13 2.42 -2.51 3.29; H14 1.87 -3.04 4.91; N15 0.10 -1.93 2.21; C16 1.58 1.50 4.49; H17 0.79 2.24 4.32; H18 2.17 1.82 5.36; H19 1.12 0.54 4.73; C20 2.49 1.39 3.25; C21 2.96 2.80 2.89; H22 3.77 2.75 2.11; H23 2.13 3.43 2.53; H24 3.43 3.29 3.76; C25 3.72 0.53 3.56; H26 4.33 0.43 2.65; H27 4.33 0.99 4.35; H28 3.44 -0.48 3.87; N29 1.77 0.78 2.12; Cl30 -1.02 2.34 2.31; Cl31 -2.68 -0.55 2.04; Mo(s) -1.06 0.39 -0.15; Mo(s) -0.06 -2.18 0.23; Mo(s) 1.80 0.49 0.13; Mo(s) -1.95 3.01 -0.02; Mo(s) -3.83 0.45 0.01; Mo(s) -2.81 -2.16 -0.07; H(l) -2.79 -4.04 3.19; H(l) 0.08 4.53 2.75; H(l) -4.62 0.25 3.51"}, "doubts": ["Some of these results are doubtful; see the notes after them."], "notes_on_the_results": {"doubts": ["On PET-MAD 9 of 56 starts of Mo((CH3)3CN)2Cl2* broke up, so it may split where it reaches the slab, as most of those starts put it in a ready hole in the layer. Its state is only the lowest that stayed whole.", "In rev-vdW-DF2 1 of 5 starts of Mo((CH3)3CN)2Cl2* on the clean face didn't stay as they were. The lowest of those became Mo((CH3)3CN)2Cl* + Cl*, 0.01 eV below the given state, which may be short-lived.", "On PET-MAD 58 of 112 starts of Mo((CH3)3CN)2Cl2* on the clean face broke up, so it may split as it lands. Its state is only the lowest that stayed whole."]}, "run_times": ["a search for a fragment's layers with the learned potential PET-MAD (226 atoms): 4,236 s on 16 vCPUs (AMD EPYC).", "anneals by molecular dynamics, and relaxations with a learned potential, and not DFT (156 atoms): 129 s on one shared H100.", "relaxations with a learned potential, and not DFT, 2 runs (156 to 187 atoms): 2 s each on one shared H100.", "rev-vdW-DF2 relaxation of a slab in our DFT code, 9 runs (156 to 187 atoms): 178 to 890 s each on 16 vCPUs (AMD EPYC, Intel Xeon).", "a run of our DFT code that needed more memory, 5 runs (156 to 187 atoms): 180 to 1,047 s each on 16 vCPUs (AMD EPYC, Intel Xeon).", "rev-vdW-DF2 single point on a slab in our DFT code, with a search for lower electronic states, 5 runs (156 to 187 atoms): 275 to 550 s each on 32 vCPUs (AMD EPYC, Intel Xeon).", "a search for a fragment's poses with the learned potential PET-MAD (131 atoms): 2,173 s on 16 vCPUs (AMD EPYC).", "a search for a fragment's poses among spectators with the learned potential PET-MAD (187 atoms): 2,008 s on 16 vCPUs (AMD EPYC).", "a search for spectators' places around a held fragment with the learned potential PET-MAD (187 atoms): 434 s on 16 vCPUs (AMD EPYC).", "r²SCAN+rVV10 single point on a slab in our DFT code, with a search for lower electronic states, 4 runs (156 to 187 atoms): 318 to 436 s each on 16 vCPUs (AMD EPYC).", "optB88-vdW single point on a slab in our DFT code, with a search for lower electronic states, 4 runs (156 to 187 atoms): 161 to 173 s each on 16 vCPUs (AMD EPYC).", "RPBE single point on a slab in our DFT code, with a search for lower electronic states, 4 runs (156 to 187 atoms): 115 to 150 s each on 16 vCPUs (AMD EPYC).", "rev-vdW-DF2 single point on a slab in our DFT code, with a search for lower electronic states, 2 runs (156 atoms): 89 to 101 s each on 16 vCPUs (AMD EPYC).", "rev-vdW-DF2 force constants of an adsorbate by finite differences in our DFT code, 6 runs (187 atoms): 1,224 to 4,508 s each on 16 vCPUs (AMD EPYC, Intel Xeon).", "rev-vdW-DF2 relaxation with a molecule's height held in our DFT code, with the learned potential PET-MAD choosing the steps, 2 runs (187 atoms): 2,168 to 3,000 s each on 16 vCPUs (Intel Xeon)."]}